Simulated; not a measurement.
{"formula": "C8H6Cl2O2", "space_group": "P-1", "property": "spin–orbit splittings at the band edges", "method": {"name": "r²SCAN with spin–orbit coupling", "program": "dft", "known_error": "In our tests on 11 semiconductors with no atom heavier than tellurium, r²SCAN's split-off energies were typically 5% under the measured ones (in Carrier and Wei, arXiv:cond-mat/0403409), while its gaps are usually too narrow, and its spin splittings have had only one test against measurement (Sakano et al., arXiv:1205.3005)."}, "notes": ["The bands, and so the gap, were made self-consistent with spin–orbit coupling, with no atom moved.", "The crystal has an inversion, which with time reversal keeps every level twofold, so no band's spins are split.", "Coordinates of k are in the reciprocal axes of the conventional cell.", "The remaining notes are on the crystal's structure and ground state.", "In a crystal of molecules, the gap in r²SCAN+rVV10 was typically 35 to 45% narrower than by G₀W₀ in our tests."], "values": {"r²SCAN_gap_without_the_coupling_eV": 3.57, "r²SCAN_gap_with_the_coupling_eV": 3.56, "valence_top_at": "near k = (0.08, 0.08, 0.25)", "conduction_bottom_at": "near k = (0.5, 0.5, 0)", "valence_spin_splitting_meV": 0, "valence_spin_splitting_coefficient_α_eV_Å": 0, "conduction_spin_splitting_meV": 0, "conduction_spin_splitting_coefficient_α_eV_Å": 0}, "structure": {"cell": {"a": 3.716, "b": 6.968, "c": 15.672, "alpha": 76.91, "beta": 88.74, "gamma": 82.39}, "sites": [["C", "2i", 0.0067, 0.1375, 0.1529], ["C", "2i", 0.0401, 0.7312, 0.2203], ["C", "2i", 0.103, 0.1377, 0.7283], ["C", "2i", 0.12, 0.9331, 0.7632], ["C", "2i", 0.1563, 0.0065, 0.1032], ["C", "2i", 0.1711, 0.8037, 0.1376], ["C", "2i", 0.2252, 0.2336, 0.6394], ["C", "2i", 0.2661, 0.2266, 0.4903], ["H", "2i", 0.0113, 0.7039, 0.8733], ["H", "2i", 0.0513, 0.573, 0.2469], ["H", "2i", 0.1099, 0.3723, 0.4675], ["H", "2i", 0.2071, 0.1258, 0.4505], ["H", "2i", 0.2587, 0.0633, 0.0384], ["H", "2i", 0.4465, 0.7584, 0.5105], ["O", "2i", 0.1583, 0.1376, 0.5782], ["O", "2i", 0.3603, 0.3869, 0.6244], ["Cl", "2i", 0.309, 0.7566, 0.7079], ["Cl", "2i", 0.3599, 0.6379, 0.0759]], "relaxed_in": "r²SCAN+rVV10", "starting_structure": "a measured one from the Crystallography Open Database"}, "ground_state": {"method": "r²SCAN+rVV10", "program": "dft", "energy_above_hull_meV_per_atom": 268, "magnetic_order": "none"}, "notes_on_the_results": {"notes": ["Without the coupling, neither edge is a threefold level that lies clear of the other bands, so no split-off energy is given.", "The remaining notes are on the crystal's structure and ground state.", "Its volume ends 5% smaller than in the measured structure from which it began. The calculation leaves out thermal and zero-point expansion."]}, "run_times": {"this_property": ["r²SCAN single point, 2 runs (36 atoms): 7 s (30 k-points) and 11 s (100 k-points) on 16 vCPUs (AMD EPYC).", "r²SCAN single point with band energies, 2 runs (36 atoms, 30 k-points): 9 s (bands at 60 k-points) and 46 s (bands at 102 k-points) on 16 vCPUs.", "r²SCAN+SOC single point with band energies (36 atoms, 30 k-points, with a search for the band edges over many further k-points): 27 s on 16 vCPUs (AMD EPYC).", "Together these used 27 vCPU-minutes."]}}